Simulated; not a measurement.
{"formula": "InSiS3", "space_group": "C2/m", "property": "point defect", "of": {"defect": "interstitial H"}, "method": {"name": "DD-RSH-CAM supercell at one k-point, with the atoms held where r²SCAN+rVV10 left them after a search in PBEsol, and corrected for its size", "program": "VASP 6.6.1, with our DFT code for the band gap and the permittivities, and pydefect 0.10.1 for the correction", "known_error": "Hydrogen's levels were 0.13 eV from measured ones on average in eight semiconductors."}, "notes": ["Charges from +1 to −1 were calculated, in a supercell of 50 atoms whose images lie 10.3 Å apart. There, at one mean-value k-point, away from Γ, VASP relaxed 14 defect structures with PBEsol, and then, with r²SCAN+rVV10, the best at each charge that the defect held. A relaxation stops, often at its first step in the second functional, once it is predicted to gain under 4 meV more in the first or 8 meV in the second, and that gain is counted. One that runs out of steps may have up to 50 meV left. The size correction (after Kumagai and Oba) uses a static permittivity of 7.3 to 14.6 by axis.", "Only its likeliest places were calculated, so a lower one may have been missed. Only the nearest neighbours are listed, so longer bonds may be left out.", "The remaining notes are on the crystal's structure and ground state.", "The gap in r²SCAN+rVV10 is typically 20 to 30% too narrow, by our tests."], "caution": "Some of these results are doubtful; see the notes after them.", "structure": {"cell": {"a": 11.987, "b": 3.532, "c": 10.344, "beta": 91.49}, "sites": [["In", "4i", 0.0937, 0, 0.082], ["Si", "4i", 0.3942, 0, 0.2956], ["S", "4i", 0.1464, 0, 0.5897], ["S", "4i", 0.3091, 0, 0.1141], ["S", "4i", 0.4303, 0, 0.7359]], "relaxed_in": "r²SCAN+rVV10", "starting_structure": "a calculated one from the Alexandria database"}, "values": {"host_band_gap_eV": 2.61, "stable_charges": null, "transition_levels": [{"charges": "+1/-1", "above_valence_band_eV": null, "below_conduction_band_eV": null}]}, "ground_state": {"method": "r²SCAN+rVV10", "program": "our DFT code", "energy_above_hull_meV_per_atom": 61, "magnetic_order": "none"}, "notes_on_the_results": {"notes": ["VASP then ran DD-RSH-CAM on two of the defect's structures and on the perfect cell, with the atoms held. Those are the states that were stable in r²SCAN or might become so, and the hybrid hasn't tested any other charge. The valence-band top is the perfect cell's highest level, moved by r²SCAN's step from its k-point to the true top, and the gap of 2.6 eV is DD-RSH-CAM's by our DFT code. DD-RSH-CAM's share of exact exchange falls from 100% at short range to 16% at long range, which is the inverse of the crystal's electronic permittivity, and is half way between at 0.4 Å.", "As the Fermi level rises through the gap, the defect's charge seems to go from +1 to −1. (+1/−1) isn't settled: at a charge of 0, the search for a trapped electron found only one that has at most a quarter of its orbital on any one atom, and whose depth this method can't give. Whatever that state's energy, the charges +1 and −1 cross 1.69 eV above the valence-band top and 0.92 eV below the conduction-band bottom, so the donor level is at least that deep. The charge of −1 may not be stable at all, since the state at a charge of 0 may lie lower.", "Counting from the valence-band top, the study from r²SCAN+rVV10's energies, in HSE06's gap of 2.3 eV, has (+1/−1) unsettled at 1.44 eV.", "At a charge of +1, it has 1 S at 1.44 Å. At a charge of −1, it has 1 Si at 1.49 Å.", "The remaining notes are on the crystal's structure and ground state.", "The crystal lies 61 meV per atom above another structure of this formula, one built by analogy with a form of InSiTe₃, in space group P-31m."]}, "run_times": {"this_property": ["Our DFT code, r²SCAN DFPT permittivity and Born charges with their ground state (10 atoms, 80 k-points, further k-points of its own for the field's response): 11 s on 16 vCPUs (AMD EPYC).", "Our DFT code, RPA@r²SCAN dielectric matrix at one q-point with its ground state (10 atoms, 3 k-points, 913 empty bands, 150 eV screening cutoff): 21 s on 16 vCPUs (Intel Xeon).", "Our DFT code, DD-RSH-CAM single point (10 atoms, 60 k-points): 71 s on 16 vCPUs (Intel Xeon).", "Our DFT code, DD-RSH-CAM's screened stand-in single point with band energies (10 atoms, 60 k-points, bands at 6 k-points): 2.0 min on 16 vCPUs (Intel Xeon).", "Our DFT code, r²SCAN single point, 2 runs (10 atoms): 8 s (60 k-points) and 14 s (192 k-points) on 4 vCPUs (AMD EPYC).", "Our DFT code, r²SCAN single point with band energies (10 atoms, 60 k-points, bands at 105 k-points): 8 s on 16 vCPUs (AMD EPYC).", "Our DFT code, r²SCAN single point with band energies, 2 runs (10 atoms, 60 k-points): 9 s (bands at 44 k-points) and 11 s (bands at 33 k-points) on 4 vCPUs (AMD EPYC).", "Our DFT code, HSE06 single point with band energies (10 atoms, 60 k-points, bands at 6 k-points): 86 s on 16 vCPUs (AMD EPYC).", "Our DFT code, r²SCAN single point with band energies (10 atoms, 96 k-points, bands at 4 k-points): 14 s on 4 vCPUs (Intel Xeon).", "Our DFT code, r²SCAN DFPT Γ-point phonons, permittivity and Born charges with their ground state (10 atoms, 80 k-points, further k-points of its own for the field's response): 22 s on 16 vCPUs (AMD EPYC).", "pydefect, finite-size charge corrections, 29 runs: 2 to 4 s each on 4 vCPUs, summing to 70 s.", "Its runs, timed or not, include those on the perfect crystal, and the semilocal search for the defect's structures."]}}